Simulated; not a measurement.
{"formula": "V2MnRh3", "space_group": "Cmmm", "property": "optical response and colour of a metal", "method": {"name": "r²SCAN", "program": "dft", "known_error": "In our tests on 21 metals, its reflectance near 633 nm missed the measured one by 4 percentage points in the median, but by 19 to 28 in copper, TiN and AuAl₂, and in an earlier test by 38 in VN."}, "notes": ["The spectrum is that of independent particles, without local fields or spin–orbit coupling. The free electrons' damping isn't calculated, but taken as 0.1 eV. The transitions between bands are smeared by 0.1 eV, and their lifetimes, which would smooth peaks and dips, are left out.", "A reflectance is a flat surface's at normal incidence, and the colour is that of its mirror reflection in daylight. They and ε are means over polarisations. The film is free-standing and has that mean ε, and the sunlight is AM1.5G. The sphere is far smaller than the wavelength, and a value for a range is a mean over photon energy. The dip is the lowest clear local minimum from 390 to 750 nm, and its place is only rough.", "These are the figures of the magnetic order that is given, and can change much with that order. The plasma energy and colour can be far off if the moments are false.", "The lowest plasmon is taken as the first energy at which ε₁ rises through zero with an ε₂ under 2, or under 5 if that zero is sharp. The strongest peak of energy loss can lie far higher. Over 8 eV ε₁ often grazes zero, so the plasmon can be many eV wide, and another zero could have counted. Its energy hasn't been tested against measurement.", "The remaining notes are on the crystal's structure and ground state.", "r²SCAN can give a metal moments that are too large, or that the real one lacks, and can choose the wrong order."], "values": {"unscreened_plasma_energy_of_free_electrons_eV": 4.62, "least_unscreened_plasma_energy_over_polarisations_eV": 3.74, "polarisation_of_plasmon_and_onset": "along a", "lowest_plasmon_eV": 10.4, "interband_onset_eV": null, "reflectance_percent": {"450 nm": 64, "550 nm": 64, "633 nm": 64, "650 nm": 63}, "permittivity_at_633_nm": {"ε1": 1.5, "ε2": 40}, "dip_in_reflectance": {"wavelength_nm": 490, "reflectance_percent": 61}, "interband_ε2": {"0.5 eV": 56, "0.75 eV": 43, "1 eV": 46, "1.25 eV": 51, "1.5 eV": 40, "2 eV": 40, "3 eV": 27, "5 eV": 8.0}, "colour_CIELAB": {"L*": 84, "a*": 0, "b*": 1, "C*": 1}, "sunlight_absorbed_by_an_opaque_piece_percent": 35, "daylight_through_a_10_nm_film_percent": 11, "width_of_hyperbolic_range_eV": 0.0, "absorption_of_a_small_sphere_in_water_um2_per_um3": {"400 to 700 nm": 8.0, "700 to 1350 nm": 3.0}, "mean_interband_ε2_from_800_to_2500_nm": 46}, "structure": {"cell": {"a": 3.91, "b": 11.738, "c": 3.561}, "sites": [["V", "4i", 0, 0.3326, 0], ["Mn", "2a", 0, 0, 0], ["Rh", "2c", 0.5, 0, 0.5], ["Rh", "4j", 0, 0.1683, 0.5]], "relaxed_in": "r²SCAN", "starting_structure": "a calculated one from the Alexandria database"}, "ground_state": {"method": "r²SCAN", "program": "dft", "energy_above_hull_meV_per_atom": 13, "magnetic_order": "ferrimagnetic"}, "notes_on_the_results": {"notes": ["The free electrons' plasma energy is 4.62 eV (5.2 along a, 3.7 along b and 4.8 along c). The plasmon is given for light polarised along a, where the crystal conducts best. That polarisation's ε₁ first rises through zero at 0.79 eV, but with an ε₂ of 44 that is too damped to count as a plasmon. The lowest zero that is sharp, or has little loss, is the plasmon at 10.40 eV.", "For light polarised along a, the ε₂ of the transitions between bands is already over 1 at 0.3 eV, the lowest energy that is looked at, so no onset is given. A clear window, in which it stays under 1 just above the plasmon, is looked for only where the plasmon lies under 5 eV.", "At 633 nm, by axis, ε is 1.1 + 39i along a, −4.1 + 45i along b and 7.6 + 37i along c. Depending on the polarisation, it reflects 64% along a, 67% along b and 60% along c, a contrast of 7 points.", "The absorption of a small sphere of it in water has no strong, clear peak between 0.5 and 5 eV, but rises to 56 μm² per μm³ by 5 eV. The sphere's plasmon needs ε₁ near −3.5 and a small ε₂.", "From 1.85 eV to 2.60 eV, ε₁ is negative for one polarisation and positive for another, and that is the widest of several such stretches. But to count as hyperbolic it has to be larger in size than ε₂ in both, and no such range is 0.05 eV wide. Within that stretch it comes nearest at 2.06 eV, where ε is −2.1 + 40i along a, −5.3 + 41i along b and 4.9 + 37i along c."]}, "run_times": {"this_property": ["r²SCAN single point with independent-particle optics (6 atoms, 1,080 k-points, 540-point k-mesh for the optics, 105 bands, k·p interpolation between the k-points, spin-polarised): 3.0 min on 4 vCPUs (AMD EPYC)."]}}